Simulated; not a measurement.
{"property": "segregation of a dopant, solute or vacancy to a planar fault", "host": "Al", "host_structure": "fcc", "fault": "intrinsic stacking fault on (1 1 1)", "guest": "Pd on a site of Al", "series": ["Guests on sites of Al at the intrinsic stacking fault on (1 1 1) in fcc Al"], "definition": "A segregation energy is that of the cell with the guest at a site, less that with it at the reference, 12.7 Å from the fault's middle. A negative one means that the fault binds the guest.", "method": "r²SCAN in VASP 6.6.1, with plane waves and PAW, in a fixed periodic cell of 132 sites, in which the faults lie 25 Å apart and the guest 9.8 Å from its images. The learned potential PET-MAD, which knows no charge, relaxed 15 starts, with the guest or its neighbours pushed off each site. r²SCAN relaxed every atom, from each ideal site, with no shake to break a start's symmetry. It took the PAW files Al and Pd, and our own optimiser moved the atoms. Any Bader charges are critic2's, on VASP's grid, and any moments are within the PAW spheres. The plane waves had a cutoff of 350 eV, with Gaussian smearing of 0.2 eV, and energies are taken to zero width. It was relaxed on 4×4×1 k-points, and its energy is on 10×10×3. Each final structure was run with and without spin, on the coarser mesh, and the lower state kept. PBEsol and RPBE repeated the main sites as single points on r²SCAN's structures, at 350 and 350 eV. The structures were scaled by 1.007 for PBEsol and 1.018 for RPBE, which brings the pure host to that functional's own volume. There is no spin–orbit coupling, and no vibration or temperature. Neighbours are listed out to 3.44 Å, or to 1.22 times the nearest one's distance if that is more. The clean fault's and the perfect crystal's values are from smaller cells, with their own meshes and cutoffs.", "known_errors": "No segregation energy has been checked directly. The changes that they imply in an intrinsic fault's energy missed their check against four measured alloys of Cu and Ag, with 5 to 10% of solute: all fell, as measured, but the median error was 75% (8 mJ/m²), and the three of Cu fell too far. Wider or longer cells, or denser k-meshes, moved the energies of ten substitutional solutes in nonmagnetic elemental metals by 0.005 eV (5%) on average, and at most by 0.02. Larger cells weren't tried in compounds. A search with three times the starts and no symmetry changed one of 13 cases drawn at random, none of them an interstitial, by over 0.01 eV. That was Ni in TiN, by 0.06, which can leave its site in several directions. A metal's expansion is an estimate, corrected by the finer mesh's stress and a guessed stiffness, and can differ by 0.05 Å from its relaxed structure's. Any checks and tests that are quoted were made in another program, our DFT code, on like cells. On six nonmagnetic solutes in metals, the two programs' segregation energies differed on average by 0.005 eV (6%) in r²SCAN, and 0.006 (9%) in PBEsol and RPBE.", "segregation_energy_on_the_site_nearest_the_fault's_middle_eV": {"r2SCAN": 0.047, "PBEsol": 0.061, "RPBE": 0.055}, "agreement": "The methods agree on the sign. They span 0.014, or 26% of their mean size.", "lowest_site_near_the_fault": {"height_ang": -5.78, "segregation_energy_eV": {"r2SCAN": -0.036, "PBEsol": -0.047, "RPBE": -0.047}}, "sites": [{"height_ang": -1.17, "segregation_energy_eV": {"r2SCAN": 0.047, "PBEsol": 0.061, "RPBE": 0.055}, "r2SCAN": {"without_the_guest": {"stacking": "hexagonal", "neighbours_ang": "6 Al at 2.821, 3 Al at 2.832, 3 Al at 2.846"}, "neighbours_ang": "3 Al at 2.730, 6 Al at 2.795, 3 Al at 2.873", "move_off_the_site_ang": 0.08, "bader_charge_e": -2.0, "segregation_on_the_coarser_mesh_eV": 0.077}}, {"height_ang": -3.48, "segregation_energy_eV": {"r2SCAN": 0.088, "PBEsol": 0.082, "RPBE": 0.074}, "r2SCAN": {"without_the_guest": {"stacking": "cubic", "neighbours_ang": "3 Al at 2.816, 6 Al at 2.821, 3 Al at 2.832"}, "neighbours_ang": "3 Al at 2.733, 6 Al at 2.790, 3 Al at 2.859", "move_off_the_site_ang": 0.07, "bader_charge_e": -2.0, "segregation_on_the_coarser_mesh_eV": 0.117}}, {"height_ang": -5.78, "segregation_energy_eV": {"r2SCAN": -0.036, "PBEsol": -0.047, "RPBE": -0.047}, "r2SCAN": {"without_the_guest": {"stacking": "cubic", "neighbours_ang": "3 Al at 2.816, 9 Al at 2.821"}, "neighbours_ang": "3 Al at 2.757, 6 Al at 2.789, 3 Al at 2.816", "move_off_the_site_ang": 0.04, "bader_charge_e": -2.0, "segregation_on_the_coarser_mesh_eV": -0.036}}, {"height_ang": -10.39, "segregation_energy_eV": {"r2SCAN": -0.015}, "r2SCAN": {"without_the_guest": {"stacking": "cubic", "neighbours_ang": "12 Al at 2.822"}, "neighbours_ang": "3 Al at 2.784, 9 Al at 2.790", "move_off_the_site_ang": 0.01, "bader_charge_e": -2.0, "segregation_on_the_coarser_mesh_eV": -0.01}}, {"height_ang": -12.69, "role": "the reference", "stands_at_eV": 0.0, "r2SCAN": {"without_the_guest": {"stacking": "cubic", "neighbours_ang": "12 Al at 2.822"}, "neighbours_ang": "12 Al at 2.789", "move_off_the_site_ang": 0.0, "bader_charge_e": -2.0}}], "change_in_the_fault's_energy_for_each_percent_of_those_sites_mJ_per_m2": {"about": "It's an estimate for dilute guests spread at random, with no segregation. One part sums the energies on the 6 atomic planes of Al nearest the fault, and is uncertain by about 2.1, from the reference alone. The other is from the clean fault's energies in our DFT code under biaxial strains of ±2%, as each per cent changes the lattice by −0.071%, taken as alike along all axes.", "r2SCAN": 4.6, "its_parts": {"from_the_sites": 4.6, "from_the_lattice": 0.0}}, "relaxation_volume_at_the_reference_from_the_cell's_pressure_r2SCAN_ang3": -3.4, "clean_fault_r2SCAN": {"energy_mJ_per_m2": 161, "expansion_along_the_normal_ang": 0.05, "volume_for_each_site_ang3": 15.9}, "perfect_crystal_r2SCAN": {"space_group": "Fm-3m (225)", "unstrained_cell_to_which_the_indices_refer": {"a_ang": 3.989, "b_ang": 3.989, "c_ang": 3.989, "alpha": 90.0, "beta": 90.0, "gamma": 90.0}, "bulk_modulus_at_fixed_shape_and_sites_GPa": 93}, "structures_r2SCAN": {"about": "The atoms are those nearest the guest, in Å from it, with z along the fault's normal.", "cell_ang": [[8.462, -4.885, 0.0], [0.0, 9.771, 0.0], [0.0, 0.0, 25.387]], "at_a_height_of_-1.17_ang": ["Pd 0.000 0.000 0.000", "Al 1.401 0.809 -2.199", "Al 0.000 -1.618 -2.199", "Al -1.401 0.809 -2.199", "Al 1.386 2.425 0.087", "Al 2.793 -0.012 0.087", "Al -1.407 -2.413 0.087", "Al 1.407 -2.413 0.087", "Al -2.793 -0.012 0.087", "Al -1.386 2.425 0.087", "Al 1.395 0.805 2.379", "Al 0.000 -1.611 2.379", "Al -1.395 0.805 2.379", "Al -2.844 -1.642 -2.226", "Al 2.844 -1.642 -2.226", "Al 0.000 3.284 -2.226", "Al -2.835 -1.637 2.417", "Al 2.835 -1.637 2.417", "Al 0.000 3.273 2.417", "Al 0.000 0.000 4.692", "Al -1.411 -0.815 -4.499", "Al 0.000 1.629 -4.499", "Al 1.411 -0.815 -4.499", "Al 2.804 3.247 -2.210", "Al 4.214 0.805 -2.210", "Al -1.410 -4.051 -2.210", "Al 1.410 -4.051 -2.210", "Al -4.214 0.805 -2.210", "Al -2.804 3.247 -2.210", "Al 4.229 2.442 0.089"], "at_the_reference": ["Pd 0.000 0.000 0.000", "Al 1.396 0.806 -2.275", "Al -1.396 -0.806 2.275", "Al 1.396 -0.806 2.275", "Al 0.000 -1.611 -2.275", "Al 0.000 1.611 2.275", "Al -1.396 0.806 -2.275", "Al 1.394 2.415 0.000", "Al 2.789 0.000 0.000", "Al -1.394 -2.415 0.000", "Al 1.394 -2.415 0.000", "Al -2.789 0.000 0.000", "Al -1.394 2.415 0.000", "Al 2.839 1.639 2.303", "Al -2.839 -1.639 -2.303", "Al 0.000 -3.279 2.303", "Al 2.839 -1.639 -2.303", "Al -2.839 1.639 2.303", "Al 0.000 3.279 -2.303", "Al 1.410 0.814 4.582", "Al -1.410 -0.814 -4.582", "Al 0.000 -1.628 4.582", "Al 1.410 -0.814 -4.582", "Al -1.410 0.814 4.582", "Al 0.000 1.628 -4.582", "Al -4.215 -0.806 2.294", "Al 2.806 3.247 -2.294", "Al -2.806 -3.247 2.294", "Al 4.215 0.806 -2.294", "Al -1.409 -4.053 -2.294"]}, "run_times": ["r²SCAN relaxation of the perfect crystal, in VASP (1 atoms): 258 s on 16 vCPUs (AMD EPYC).", "r²SCAN relaxation of a fault, with single points of it and of the perfect crystal, in VASP (11 atoms): 968 s on 32 vCPUs (AMD EPYC).", "a search of a guest's sites and forms on the learned potential PET-MAD (132 atoms): 60 s on 16 vCPUs (Intel Xeon).", "r²SCAN runs of the wide cell without a guest, in VASP, 2 runs (132 atoms): 2,895 to 4,060 s each on 32 vCPUs (AMD EPYC).", "r²SCAN relaxation and single point of a guest at one site, in VASP, 5 runs (132 atoms): 3,243 to 5,517 s each on 32 vCPUs (AMD EPYC, Intel Xeon).", "PBEsol search for the perfect crystal's volume, in VASP (1 atoms): 50 s on 16 vCPUs (AMD EPYC).", "PBEsol single points on r²SCAN's structures, in VASP, 4 runs (132 atoms): 1,723 to 4,338 s each on 32 vCPUs (AMD EPYC).", "RPBE search for the perfect crystal's volume, in VASP (1 atoms): 55 s on 16 vCPUs (AMD EPYC).", "RPBE single points on r²SCAN's structures, in VASP, 4 runs (132 atoms): 1,577 to 2,865 s each on 32 vCPUs (AMD EPYC)."]}